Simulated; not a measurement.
{"formula": "Mn3PdN", "space_group": "Pm-3m", "property": "thermal expansion", "method": {"name": "the quasi-harmonic approximation to first order (Grüneisen's relation), by finite displacements in r²SCAN", "program": "The DFT code for the forces and stresses, with our own scripts for the phonons and their sums", "known_error": "In our test of r²SCAN on 24 metals, mostly elements, the mean coefficient near 300 K was typically 10% from the measured one, and nine in ten were within 27%."}, "notes": ["The phonons are frozen waves at 6 special wavevectors, in supercells of up to 30 atoms, with the crystal pulled and pushed by up to 0.8%.", "The modes and the stiffness are kept as at 0 K, so above 300 K a real crystal's coefficient usually rises further than these do.", "The full quasi-harmonic approximation, which lets the crystal soften as it swells, is no surer than the first order. Here the full approximation takes each frequency as a straight line in the strain. In our test on seven cubic crystals, a fifth to a third of its rise over the first-order value came from that simplification.", "The listed modes are at the volume of 0 K, and their Grüneisen parameters are for pressure from all sides. A single mode's is less sure than a group's, above all at a low frequency.", "Left out are defects, melting and other changes of phase, and any anharmonicity beyond the modes' shift with strain.", "The spins are held in their order of 0 K at every temperature, so the change of volume as that order is lost, as in Invar, is left out too, as is their heat capacity.", "In our test of r²SCAN on magnetic metals, the mean coefficient was 1% too high for Fe, 18% too high for Co, 19% too low for Ni (against values from memory), and 2.4 times the measured one for Cr, which is near its Néel point.", "A mean coefficient is over the directions, and at one temperature unless a range is named. The bulk moduli are Reuss's bound. Those at 0 and 300 K are the static lattice's at those temperatures' volumes, so they have only the softening that comes from swelling. The modes are grouped by frequency, and their Grüneisen parameters are weighted by heat capacity. Those, the thermal pressures and any compliances are at the volume of 0 K with zero-point motion, and the mean coefficient is the thermal pressure over three times the modulus there.", "Wavevectors q are in the reciprocal axes of the conventional cell.", "The remaining notes are on the crystal's structure and ground state.", "r²SCAN can give a metal moments that are too large, or that the real one lacks, and can choose the wrong order.", "r²SCAN's large moments on Mn made several metals' volumes over 5% too large in our tests."], "caution": "The crystal's structure or ground state is in some doubt; see the notes after the results.", "structure": {"cell": {"a": 3.98}, "sites": [["Mn", "3c", 0, 0.5, 0.5], ["Pd", "1a", 0, 0, 0], ["N", "1b", 0.5, 0.5, 0.5]], "relaxed_in": "r²SCAN", "starting_structure": "a measured one from the Crystallography Open Database"}, "values": {"mean_linear_expansion_at_300_K_1e-6_per_K": 12.2, "mean_linear_expansion_by_temperature_1e-6_per_K": {"100 K": 7.2, "200 K": 10.7, "300 K": 12.2, "400 K": 12.8, "500 K": 13.2, "700 K": 13.4, "1000 K": 13.5, "1300 K": 13.5}, "mean_linear_expansion_from_300_to_1000_K_1e-6_per_K": 13.2, "fully_quasi_harmonic_expansion_at_300_K_1e-6_per_K": 13.0, "electrons_part_of_expansion_1e-6_per_K": -0.1, "mean_gruneisen_parameter_at_300_K": 1.65, "mean_frequency_by_third_of_the_modes_cm-1": {"lowest": 110, "middle": 187, "highest": 427}, "gruneisen_parameter_by_third_of_the_modes": {"lowest": 1.8, "middle": 1.6, "highest": 1.7}, "part_of_mean_expansion_by_third_of_the_modes_1e-6_per_K": {"lowest": 4.9, "middle": 4.1, "highest": 3.3}, "thermal_pressure_at_300_K_MPa_per_K": 4.8, "zero_point_swelling_percent_of_volume": 0.73, "volume_at_300_K_Å3_per_atom": 12.79, "density_at_300_K_g_per_cm3": 7.41, "static_bulk_modulus_GPa": 134, "bulk_modulus_at_0_K_GPa": 130, "bulk_modulus_at_300_K_GPa": 127, "heat_capacity_at_constant_pressure_at_300_K_J_per_K_mol_atoms": 22.5, "specific_heat_at_300_K_J_per_g_K": 0.394, "electrons_part_of_heat_capacity_J_per_K_mol_atoms": 0.3, "calculated_wavevectors": [{"at": "q = (1/6, 0, 0)", "percent_of_zone": 7.4, "modes_as_cm-1_and_gruneisen_parameter": [[45, 1.1], [45, 1.1], [73, 2.2], [141, 2.2], [141, 2.2], [158, 2.1], [164, 1.5], [164, 1.5], [170, 1.76], [238, 0.93], [238, 0.93], [258, 1.09], [544, 1.75], [544, 1.75], [596, 1.51]]}, {"at": "q = (1/3, 1/6, 0)", "percent_of_zone": 29.6, "modes_as_cm-1_and_gruneisen_parameter": [[84, 1.5], [86, 1.3], [114, 2.2], [134, 1.6], [145, 1.8], [153, 1.9], [163, 2.0], [167, 1.7], [195, 1.63], [228, 0.94], [236, 1.28], [289, 1.46], [495, 2.0], [541, 1.76], [592, 1.52]]}, {"at": "q = (1/3, 1/3, 1/6)", "percent_of_zone": 29.6, "modes_as_cm-1_and_gruneisen_parameter": [[87, 1.7], [101, 1.6], [114, 2.2], [129, 1.8], [140, 1.9], [141, 2.2], [189, 1.67], [192, 1.61], [198, 1.65], [221, 1.27], [257, 1.74], [310, 1.39], [481, 2.03], [494, 2.05], [581, 1.52]]}, {"at": "X", "percent_of_zone": 3.7, "modes_as_cm-1_and_gruneisen_parameter": [[103, 1.8], [103, 1.8], [121, 2.2], [134, 1.5], [134, 1.5], [166, 1.6], [175, 1.87], [175, 1.87], [178, 1.63], [209, 0.67], [209, 0.67], [309, 1.55], [536, 1.82], [542, 1.69], [542, 1.69]]}, {"at": "q = (1/2, 1/3, 0)", "percent_of_zone": 14.8, "modes_as_cm-1_and_gruneisen_parameter": [[95, 1.3], [108, 1.7], [108, 2.4], [120, 1.9], [152, 1.3], [163, 2.1], [175, 1.98], [176, 1.54], [196, 0.66], [222, 1.41], [249, 1.78], [330, 1.52], [490, 1.97], [535, 1.77], [540, 1.88]]}, {"at": "q = (1/2, 1/3, 1/3)", "percent_of_zone": 14.8, "modes_as_cm-1_and_gruneisen_parameter": [[91, 1.7], [96, 1.8], [109, 2.0], [111, 1.6], [115, 1.6], [124, 2.0], [193, 1.85], [219, 1.74], [222, 1.59], [249, 1.77], [251, 1.82], [354, 1.4], [477, 1.99], [484, 2.03], [519, 1.8]]}]}, "measured": ["Measured: volume 12.60 Å³/atom (diffraction)."], "ground_state": {"method": "r²SCAN", "program": "dft", "energy_above_hull_meV_per_atom": 0, "magnetic_order": "antiferromagnetic"}, "notes_on_the_results": {"notes": ["As a check, a set that samples the zone more coarsely (2 special wavevectors, in supercells of up to 40 atoms) gives a mean coefficient of 12.2 × 10⁻⁶/K and a mean Grüneisen parameter of 1.65, both at 300 K. Both sets were chosen by the learned potential PET-OMat, which gives 2.5 × 10⁻⁶/K for the mean coefficient at 300 K, on a structure that the potential relaxed and DFT didn't.", "In the coarser set of wavevectors, the Grüneisen parameters of the groups of modes differ by up to 0.10, and their mean frequencies by up to 2%.", "No mode at these wavevectors has a negative Grüneisen parameter.", "In DFT the crystal has no imaginary mode at the wavevectors that were calculated for these numbers, near the volume that zero-point motion gives it. The electrons are smeared by 0.25 eV, which can hide an instability that comes from states near the Fermi level. The crystal is stable throughout the zone in the learned potential PET-OMat, on a structure that the potential relaxed and DFT didn't.", "A separate calculation of its harmonic spectrum, by frozen waves, found no imaginary mode at its own wavevectors.", "The remaining notes are on the crystal's structure and ground state.", "In its magnetic order, a distortion strains the crystal by up to 1.2% and shifts atoms by up to 0.05 Å, which is averaged out in the structure that is given."]}, "run_times": {"this_property": ["The learned potential PET-OMat, relaxation, and quasi-harmonic phonons in supercells (5-atom unit cell): 29 s on 4 vCPUs (AMD EPYC).", "r²SCAN single point, 7 runs (10 atoms, 720 k-points, spin-polarised): 27 to 97 s each on 4 vCPUs, summing to 4.7 min.", "r²SCAN single point, 87 runs (spin-polarised): from 12 s (10 atoms, 720 k-points) to 3.4 min (30 atoms, 90 k-points) on 16 vCPUs, summing to 2.2 h.", "Together these used 36 vCPU-hours."]}}